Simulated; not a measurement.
{"formula": "CrMoO4F", "space_group": "P4/nmm", "property": "band gap", "method": {"name": "HSE06, without phonons or spin–orbit coupling", "program": "dft", "known_error": "In our tests on 44 magnetic insulators of 3d metals, HSE06 missed the measured gap, mostly an edge of absorption, by 0.7 eV on average, and was usually too wide."}, "notes": ["Whether the gap is direct is judged in the zone of the magnetic cell, which is twice as large as the crystal's primitive cell and folds its bands.", "Excitations within a partly filled d shell can absorb light far below this gap.", "The remaining notes are on the crystal's structure and ground state.", "r²SCAN+U can choose the wrong magnetic order, or give one to a crystal that really has none."], "structure": {"origin_choice": 2, "cell": {"a": 6.824, "c": 3.941}, "sites": [["Cr", "2c", 0.25, 0.25, 0.252], ["Mo", "2a", 0.75, 0.25, 0], ["O", "8i", 0.25, 0.5352, 0.2492], ["F", "2c", 0.25, 0.25, 0.7513]], "relaxed_in": "r²SCAN+U (U = 1 eV on Cr and 2.7 eV on Mo)", "starting_structure": "a calculated one from the Open Quantum Materials Database"}, "values": {"band_gap_eV": 3.87, "gap_type": "indirect", "least_direct_gap_eV": 3.96, "sizes_of_the_largest_moments_within_atomic_spheres_μB": {"Cr": 2.42}}, "ground_state": {"method": "r²SCAN+U", "program": "dft", "energy_above_hull_meV_per_atom": 21, "band_gap_eV": 2.56, "magnetic_order": "antiferromagnetic"}, "run_times": {"this_property": ["HSE06 single point with band energies (28 atoms, 3×3×3 k-mesh, bands at 5 k-points, spin-polarised): 95 s on 16 vCPUs (AMD EPYC)."]}}